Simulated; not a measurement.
{"formula": "BaMg4In2", "space_group": "P4_2/mnm", "property": "orbital make-up of the electronic states", "method": {"name": "r²SCAN, with Löwdin's projections of the states", "program": "our DFT code", "known_error": "In our tests on 61 crystals, our DFT code and VASP agreed within 0.05 eV on a centre and 1 point on a share nine times in ten, but another choice of orbitals often changes a share by 10 to 60% of itself, and typically moves a centre by 0.1 eV, or by 0.3 for an early metal's d and 0.7 for a metal's p."}, "notes": ["Our DFT code projects the states on free atoms' orbitals, made orthogonal by Löwdin's method, and our own script averages over energy, so counts and shares are approximate.", "A shell's centre is the mean energy of the middle 80% of its filled states, over all its element's atoms, and its marks are the means around their 10% and 90% points. Its count includes its share of the bonds, so a formally empty shell has one too.", "Energies are from the Fermi level, and states are counted down to −17 eV. A shell may have gaps between its marks, so its centre is a mean and needn't be a level. Weight in a distant band can pull a mark far out, and the centre too.", "Densities of states are of both spins, and are converged to about 5%, except beside narrow peaks and in dips. Those at the Fermi level are averaged over about 0.1 eV, so beside a steep edge they take in its tail.", "The rest of the states lies in shells that aren't named, such as most elements' outer s, or in no orbital, as between the atoms. Most metals' empty p shells aren't projected on, so their neighbours' counts and shares take in part of that weight.", "The empty d shell of Ba is projected on for the shares, and not for the counts.", "The d shell of Ba is wide enough to take in part of the neighbours' states, so its weight at the Fermi level can be too high.", "These states are calculated without spin–orbit coupling, which would split Ba 5p and In 5p."], "caution": "The crystal's structure or ground state is in some doubt; see the notes after the results.", "structure": {"cell": {"a": 8.968, "c": 4.807}, "sites": [["Ba", "2a", 0, 0, 0], ["Mg", "8i", 0.1555, 0.5904, 0], ["In", "4f", 0.2827, 0.2827, 0]], "relaxed_in": "r²SCAN", "starting_structure": "a calculated one from the Alexandria database"}, "values": {"filled_shells": {"Ba 5p": {"electrons_per_atom": 6.0, "centre_eV": -13.76, "lower_mark_eV": -13.8, "upper_mark_eV": -13.7}, "In 5s": {"electrons_per_atom": 1.7, "centre_eV": -5.58, "lower_mark_eV": -6.8, "upper_mark_eV": -2.3}, "In 5p": {"electrons_per_atom": 3.7, "centre_eV": -1.77, "lower_mark_eV": -4.1, "upper_mark_eV": -0.3}}, "states_at_the_fermi_level_per_eV_per_atom": 0.61, "mean_states_per_eV_per_atom_in_ranges_from_the_fermi_level": {"−1.5 to 0 eV": 0.49, "−0.3 to 0 eV": 0.48, "0 to 0.3 eV": 0.52, "0 to 1.5 eV": 0.41}, "shares_at_the_fermi_level_percent": {"In 5p": 52, "Ba 5d": 20, "In 5s": 2, "the rest": 26}, "states_at_the_fermi_level_per_eV_per_atom_of_its_element": {"Ba 5d": 0.83, "In 5s": 0.052, "In 5p": 1.1}}, "ground_state": {"method": "r²SCAN", "program": "our DFT code", "energy_above_hull_meV_per_atom": 37, "magnetic_order": "none"}, "notes_on_the_results": {"notes": ["Within 1.5 eV of the Fermi level the density of states, per eV and atom and averaged over about 0.1 eV, is highest (0.61) at −0.50 eV. Within 1.5 eV of the Fermi level it is lowest (0.32) at +1.15 eV.", "The remaining notes are on the crystal's structure and ground state.", "Another structure of this formula, one from Alexandria in space group R-3m, lies 18 meV per atom below the crystal."]}, "run_times": {"this_property": ["Our DFT code, r²SCAN single point with density of states, 2 runs (14 atoms, 128 k-points, 896-point k-mesh for the density of states): 32 to 62 s each on 16 vCPUs.", "Of these, the runs added for the analysis of the shells (methods run: r²SCAN) used 8.5 vCPU-minutes.", "Of these, the runs added for the analysis of the Fermi level (methods run: r²SCAN) used 17 vCPU-minutes.", "A calculation may also rest on runs that weren't added for it."]}}